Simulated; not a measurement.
{"material": "amorphous Si₄₆N₂₈B₁₅C₁₁ at 2.865 g/cm³", "nominal_atomic_percent": {"B": 15.0, "C": 11.0, "N": 28.0, "Si": 46.0}, "how_its_cells_were_made": "Learned potentials (NEPs) cooled 6 melts of about 100 atoms (starting temperature 3700 to 4300 K) at 8.1 to 38 K/ps, at the stated density. Of several coolings of each, the amorphous one of lowest energy was annealed by the learned potential PET-MAD. The amorphous ones were 6 from NEP89. VASP, in r²SCAN+rVV10 without spin, then relaxed each glass's atoms at 0 K. Springs hindered gas molecules from forming while it was hot. The density is an input. So fast a quench leaves far more dangling bonds than a real film has, and the composition may really crystallise or unmix.", "cell": "Number 6 of 6. One cell's values scatter about the glass's.", "atoms_in_the_cell": {"B": 15, "C": 11, "N": 29, "Si": 47}, "structure": {"method": "A learned potential's quench, last relaxed in r²SCAN+rVV10 by our DFT code.", "cubic_cell_side_angstrom": 10.54, "positions_angstrom": {"B": [[3.88, 0.52, 4.41], [8.72, 0.96, 6.37], [1.5, 6.29, 0.15], [9.94, 0.19, 3.61], [0.05, 9.96, 5.59], [5.18, 7.35, 5.37], [3.9, 8.03, 2.35], [5.98, 6.29, 9.54], [2.78, 6.0, 2.32], [0.09, 7.62, 2.02], [4.43, 0.14, 6.01], [7.43, 9.19, 1.03], [6.83, 3.43, 4.89], [4.01, 6.65, 3.31], [9.1, 9.52, 4.82]], "C": [[1.35, 6.23, 1.74], [10.21, 7.43, 3.68], [4.54, 6.16, 4.65], [7.94, 10.43, 5.58], [10.28, 0.69, 6.53], [0.81, 1.0, 3.86], [5.94, 8.51, 4.66], [5.7, 6.14, 0.54], [1.54, 9.24, 5.49], [8.9, 7.98, 4.38], [0.31, 6.48, 9.7]], "N": [[10.51, 3.35, 5.01], [10.5, 3.6, 10.18], [2.19, 0.08, 8.08], [0.67, 4.35, 7.56], [5.01, 6.75, 8.57], [7.74, 0.13, 8.98], [8.69, 5.03, 8.56], [3.37, 4.91, 7.7], [8.56, 5.38, 0.84], [7.51, 7.01, 7.13], [0.16, 1.15, 0.99], [10.43, 7.3, 6.73], [8.43, 7.73, 9.76], [2.35, 7.84, 7.88], [8.68, 9.8, 0.74], [9.1, 5.42, 5.55], [6.57, 3.54, 1.76], [4.96, 0.82, 8.77], [2.89, 2.66, 9.07], [3.82, 3.58, 4.63], [2.83, 6.28, 10.15], [1.37, 5.73, 4.93], [6.03, 9.11, 7.63], [7.03, 8.24, 1.99], [2.11, 2.44, 6.39], [6.06, 9.41, 0.19], [7.26, 5.9, 3.25], [10.39, 9.35, 8.78], [0.66, 8.88, 1.47]], "Si": [[7.48, 3.77, 8.39], [5.29, 4.51, 5.3], [2.96, 5.2, 4.36], [8.85, 9.4, 9.56], [3.23, 0.93, 9.14], [0.78, 2.07, 2.33], [10.31, 1.85, 9.98], [6.25, 9.83, 6.0], [5.84, 7.48, 7.22], [0.8, 7.57, 5.21], [6.13, 10.08, 9.0], [7.79, 6.47, 8.76], [9.47, 6.88, 0.42], [3.94, 5.48, 0.69], [3.28, 6.5, 8.5], [7.46, 2.5, 6.53], [10.35, 4.85, 8.97], [3.99, 3.33, 10.34], [6.99, 5.27, 1.63], [7.97, 1.78, 9.72], [2.24, 3.58, 7.72], [9.92, 3.64, 3.33], [0.48, 0.35, 8.21], [6.52, 2.51, 3.21], [5.34, 1.74, 7.28], [8.83, 7.03, 6.05], [9.15, 3.76, 0.78], [2.75, 9.41, 6.94], [0.67, 1.9, 5.5], [7.32, 7.63, 3.57], [4.26, 2.23, 3.37], [0.1, 4.75, 5.94], [3.15, 0.38, 0.83], [5.38, 0.24, 1.4], [6.09, 2.36, 0.49], [2.88, 2.54, 1.65], [2.29, 9.17, 1.99], [4.87, 9.52, 3.44], [5.08, 4.25, 7.59], [5.5, 7.9, 1.17], [8.15, 0.9, 4.01], [0.31, 5.74, 3.21], [0.58, 7.77, 8.3], [10.08, 10.2, 1.67], [2.11, 10.25, 4.0], [3.58, 2.02, 5.69], [8.1, 4.72, 4.29]]}}, "density": {"method": "It's an input.", "g_per_cm3": 2.86}, "pressure": {"method": "The static pressure at that density, in r²SCAN+rVV10 by our DFT code.", "known_error": "It was within 1.5 GPa of VASP's in 19 films. It depends on the quench, and isn't a prediction of a deposited film's stress.", "gpa": 1.2}, "thermal_conductivity": {"method": "Calculated by the harmonic theory of Allen and Feldman, in r²SCAN+rVV10 without spin, by our plane-wave PAW DFT code. That relaxed the cell's atoms again at its volume, to 0.003 eV/Å, and found its force constants by perturbation theory, at 500 eV and the k-point (¼, ¼, ¼). They were interpolated to 4×4×4 wavevectors. The long-ranged forces of the Born charges are left out in this cell, where the filled and empty levels at that k-point, which may be a defect's, lie within 0.5 eV, and the levels there are smeared by 0.05 eV. A mode's diffusivity sums its couplings to the others by the heat flux, and we gave that sum's delta function a Gaussian's standard deviation of 1.6 meV, which is four spacings of the lower half of the modes. The modes have Bose–Einstein statistics, and the structure is frozen at every temperature. Anharmonicity, the long free paths of sound waves, any electrons' heat and a film's interfaces are left out.", "known_error": "It failed its check, and can read far too low. For 17 films of silicon nitride, silicon and carbon at room temperature, it gave a median 0.7 of the measured value, and 0.4 to 1.0 for eight in ten. It told them apart no better than one constant does. Hydrogenated silicon came out at a third of the measured value, and a bulk diamond-like carbon at under a tenth. Three carbon films read 0.8 to 1.5 at room temperature, and 0.4 to 0.9 at 100 K.", "cautions": ["Some of these results are doubtful; see the notes after them."], "at_300_k_w_per_m_k": 1.14, "along_x_y_and_z_at_300_k_w_per_m_k": [1.15, 1.11, 1.14], "by_temperature_w_per_m_k": {"100 K": 0.48, "150 K": 0.741, "200 K": 0.924, "250 K": 1.05, "300 K": 1.14, "400 K": 1.24, "500 K": 1.3, "600 K": 1.34}, "notes_on_the_results": {"cautions": ["In this cell, halving or doubling the Gaussian changes the value at 100 K by 18%."]}}, "run_times": ["r²SCAN+rVV10 relaxation, perturbation theory and Allen–Feldman sums in our DFT code (102 atoms): 470 s on 16 vCPUs (AMD EPYC)."]}